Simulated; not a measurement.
{"formula": "K5Y2Si4O13F", "space_group": "P2_1/m", "property": "point defect", "of": {"defect": "O on F's site"}, "method": {"name": "HSE06 supercell at one k-point, with the atoms held where r²SCAN left them after a search in PBEsol, and corrected for its size", "program": "VASP 6.6.1, with our DFT code for the band gap and the permittivities, and pydefect 0.10.1 for the correction"}, "notes": ["Charges from +1 to −1 were calculated, in a supercell of 100 atoms whose images lie 9.2 Å apart. There, at one mean-value k-point, away from Γ, VASP relaxed nine defect structures with PBEsol, and then, with r²SCAN, the best at each charge that the defect held. A relaxation stops, often at its first step in the second functional, once it is predicted to gain under 4 meV more in the first or 8 meV in the second, and that gain is counted. One that runs out of steps may have up to 50 meV left. The size correction (after Kumagai and Oba) uses a static permittivity of 8.1 to 11.4 by axis.", "Only the nearest neighbours are listed, so longer bonds may be left out.", "The remaining notes are on the crystal's structure and ground state.", "The gap in r²SCAN is typically 20 to 30% too narrow, by our tests."], "caution": "Some of these results are doubtful; see the notes after them.", "structure": {"cell": {"a": 7.145, "b": 5.779, "c": 17.972, "beta": 92.45}, "sites": [["K", "2e", 0.0246, 0.25, 0.2502], ["K", "2e", 0.2932, 0.25, 0.6838], ["K", "2e", 0.2984, 0.25, 0.4949], ["K", "2e", 0.6284, 0.25, 0.8049], ["K", "2e", 0.7687, 0.25, 0.0107], ["Y", "2e", 0.0944, 0.25, 0.8691], ["Y", "2e", 0.8303, 0.25, 0.6099], ["Si", "2e", 0.2129, 0.25, 0.0766], ["Si", "2e", 0.4615, 0.25, 0.3261], ["Si", "2e", 0.5836, 0.25, 0.168], ["Si", "2e", 0.8362, 0.25, 0.4166], ["O", "2e", 0.1806, 0.25, 0.9865], ["O", "2e", 0.431, 0.25, 0.2343], ["O", "2e", 0.446, 0.25, 0.0917], ["O", "2e", 0.6891, 0.25, 0.3413], ["O", "2e", 0.7195, 0.25, 0.4921], ["O", "4f", 0.0441, 0.5161, 0.5929], ["O", "4f", 0.1268, 0.0179, 0.1126], ["O", "4f", 0.2931, 0.5173, 0.8283], ["O", "4f", 0.3739, 0.0146, 0.3558], ["F", "2e", 0.9592, 0.25, 0.742]], "relaxed_in": "r²SCAN", "starting_structure": "a calculated one from the Materials Project"}, "values": {"host_band_gap_eV": 6.17, "stable_charges": [0, -1], "further_charges_may_be_stable": true, "transition_levels": [{"charges": "0/-1", "above_valence_band_eV": 1.72, "below_conduction_band_eV": 4.45}]}, "ground_state": {"method": "r²SCAN", "program": "our DFT code", "energy_above_hull_meV_per_atom": 0, "magnetic_order": "none"}, "notes_on_the_results": {"notes": ["VASP then ran HSE06 on two of the defect's structures and on the perfect cell, with the atoms held. Those are the states that were stable in r²SCAN or might become so, and the hybrid hasn't tested any other charge. The valence-band top is the perfect cell's highest level, moved by r²SCAN's step from its k-point to the true top, and the gap of 6.2 eV is HSE06's by our DFT code.", "As the Fermi level rises through the gap, the defect's charge goes from 0 to −1. (0/−1) lies 1.72 eV above the valence-band top and 4.45 eV below the conduction-band bottom. No positive state was found to be stable in the gap.", "Counting from the valence-band top, the study from r²SCAN's energies, in the same gap, has (0/−1) at 1.65 eV.", "At a charge of −1, it has 2 Y at 2.23 Å and 4 K at 2.66 to 2.85 Å, where F had 2 Y at 2.44 to 2.51 Å and 4 K at 2.65 to 2.90 Å. At a charge of 0, with one unpaired electron and 90% of the atoms' spin on one O, it has 2 Y at 2.48 Å and 4 K at 2.71 to 2.93 Å, where F had 2 Y at 2.44 to 2.51 Å and 4 K at 2.65 to 2.90 Å.", "The study in r²SCAN has these doubts, which the hybrid hasn't tested. A second hole may bond this O to a neighbouring anion, and the search began from few such forms, if any. In our runs most acceptors of this kind with so deep a level also had a stable positive charge, so one may have been missed here, with its level.", "HSE06 often makes so wide a gap too narrow, by a few tenths of an eV or, in the widest, by over 2 eV, so levels may lie further from one edge or both than is given, and one just inside the true gap may be missed."], "on_the_method": {"known_error": "This sort of defect wasn't checked systematically, but donors' levels deeper than 0.1 eV were 0.3 eV from measured ones on average, and anion vacancies' 0.5 eV."}}, "run_times": {"this_property": ["Our DFT code, r²SCAN single point (50 atoms, 12 k-points): 25 s on 4 vCPUs (AMD EPYC).", "Our DFT code, HSE06 single point (50 atoms, 8 k-points): 61 s on 32 vCPUs (AMD EPYC).", "Our DFT code, r²SCAN single point with band energies (50 atoms, 24 k-points, bands at 4 k-points): 12 s on 16 vCPUs (AMD EPYC).", "Our DFT code, r²SCAN DFPT Γ-point phonons, permittivity and Born charges with their ground state (50 atoms, 12 k-points, further k-points of its own for the field's response): 2.6 min on 16 vCPUs (AMD EPYC).", "pydefect, finite-size charge corrections, 10 runs: 2 to 3 s each on 4 vCPUs, summing to 24 s.", "Its runs, timed or not, include those on the perfect crystal, and the semilocal search for the defect's structures."]}}